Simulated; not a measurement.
{"formula": "Ba2TeBr2F", "space_group": "Ibam", "property": "band gap", "method": {"name": "HSE06, without phonons or spin–orbit coupling", "program": "dft", "known_error": "In our tests HSE06 closed several narrow gaps, of up to 0.3 eV, and an optical one of 0.75 eV. A zero can also be false where the real crystal has a lower symmetry."}, "notes": ["The calculation keeps the crystal's symmetry, so it could miss a gap that needs orbitals or charges to order, or atoms to pair.", "The remaining notes are on the crystal's structure and ground state.", "Without a U, r²SCAN+rVV10 can turn an insulating oxide or halide with moments into a metal.", "r²SCAN+rVV10 can give a metal moments that are too large, or that the real one lacks, and can choose the wrong order."], "caution": "Some of these results are doubtful; see the notes after them.", "values": {"band_gap_eV": 0.0}, "structure": {"cell": {"a": 8.772, "b": 14.473, "c": 6.155}, "sites": [["Ba", "8j", 0.1789, 0.394, 0], ["Te", "4a", 0, 0, 0.25], ["Br", "8j", 0.1642, 0.6881, 0], ["F", "4b", 0.5, 0, 0.25]], "relaxed_in": "r²SCAN+rVV10", "starting_structure": "a calculated one from the Alexandria database"}, "ground_state": {"method": "r²SCAN+rVV10", "program": "dft", "energy_above_hull_meV_per_atom": 64, "band_gap_eV": 0.0, "band_gap_with_spin_orbit_eV": 0.0, "magnetic_order": "ferromagnetic", "kind_of_order_is_decided_in_this_method": false}, "notes_on_the_results": {"notes": ["HSE06 loses the moments that r²SCAN+rVV10 has, so its result is for a state without any.", "The remaining notes are on the crystal's structure and ground state.", "The magnetic order is undecided, since no order with opposed spins was tried."]}, "run_times": {"this_property": ["HSE06 single point with band energies (12 atoms, 45 k-points, bands at 8 k-points, spin-polarised): 60 s on 16 vCPUs (Intel Xeon)."]}}